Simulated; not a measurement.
{"formula": "AuAs3", "space_group": "Pmm2", "property": "orbital make-up of the electronic states", "method": {"name": "r²SCAN, with Löwdin's projections of the states", "program": "our DFT code", "known_error": "In our tests on 61 crystals, our DFT code and VASP agreed within 0.05 eV on a centre and 1 point on a share nine times in ten, but another choice of orbitals often changes a share by 10 to 60% of itself, and typically moves a centre by 0.1 eV, or by 0.3 for an early metal's d and 0.7 for a metal's p."}, "notes": ["Our DFT code projects the states on free atoms' orbitals, made orthogonal by Löwdin's method, and our own script averages over energy, so counts and shares are approximate.", "A shell's centre is the mean energy of the middle 80% of its filled states, over all its element's atoms, and its marks are the means around their 10% and 90% points. Its count includes its share of the bonds, so a formally empty shell has one too.", "Energies are from the Fermi level, and states are counted down to −12 eV, or −17 for As 4s and As 4p. A shell may have gaps between its marks, so its centre is a mean and needn't be a level. Weight in a distant band can pull a mark far out, and the centre too.", "Densities of states are of both spins, and are converged to about 5%, except beside narrow peaks and in dips. Those at the Fermi level are averaged over about 0.1 eV, so beside a steep edge they take in its tail.", "The rest of the states lies in shells that aren't named, such as most elements' outer s, or in no orbital, as between the atoms. Most metals' empty p shells aren't projected on, so their neighbours' counts and shares take in part of that weight.", "These states are calculated without spin–orbit coupling, which would split Au 5d."], "values": {"filled_shells": {"Au 5d": {"electrons_per_atom": 9.5, "centre_eV": -4.73, "lower_mark_eV": -6.0, "upper_mark_eV": -3.1}, "As 4s": {"electrons_per_atom": 1.8, "centre_eV": -10.88, "lower_mark_eV": -14.0, "upper_mark_eV": -4.1}, "As 4p": {"electrons_per_atom": 3.3, "centre_eV": -3.78, "lower_mark_eV": -8.7, "upper_mark_eV": -0.8}}, "states_at_the_fermi_level_per_eV_per_atom": 0.31, "mean_states_per_eV_per_atom_in_ranges_from_the_fermi_level": {"−1.5 to 0 eV": 0.41, "−0.3 to 0 eV": 0.35, "0 to 0.3 eV": 0.31, "0 to 1.5 eV": 0.36}, "shares_at_the_fermi_level_percent": {"As 4p": 73, "Au 5d": 11, "As 4s": 8, "the rest": 8}, "states_at_the_fermi_level_per_eV_per_atom_of_its_element": {"Au 5d": 0.14, "As 4s": 0.032, "As 4p": 0.3}}, "structure": {"cell": {"a": 3.667, "b": 5.354, "c": 4.072}, "sites": [["Au", "1a", 0, 0, 0], ["As", "1b", 0, 0.5, 0.0468], ["As", "1c", 0.5, 0, 0.5063], ["As", "1d", 0.5, 0.5, 0.4513]], "relaxed_in": "r²SCAN", "starting_structure": "a calculated one from the Alexandria database"}, "ground_state": {"method": "r²SCAN", "program": "our DFT code", "energy_above_hull_meV_per_atom": 120, "magnetic_order": "none"}, "notes_on_the_results": {"notes": ["Within 1.5 eV of the Fermi level the density of states, per eV and atom and averaged over about 0.1 eV, is highest (0.48) at −1.45 eV. Within 1.5 eV of the Fermi level it is lowest (0.29) at +0.40 eV."]}, "run_times": {"this_property": ["Our DFT code, r²SCAN single point with density of states (4 atoms, 630 k-points, 3,456-point k-mesh for the density of states): 41 s on 4 vCPUs (AMD EPYC)."]}}